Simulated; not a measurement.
{"formula": "Nd10OSe14", "space_group": "I4_1/acd", "property": "the band gap in LAK, TASK, mTASK or HLE17, semilocal stand-ins for a hybrid", "method": {"name": "a meta-GGA made for gaps, starting from the crystal as relaxed in r²SCAN+rVV10", "program": "VASP 6.6.1", "settings": {"functional": "HLE17"}, "run_in": "HLE17", "in_general": "Each meta-GGA is self-consistent on the ground state's structure and magnetic order, without spin–orbit coupling. Against measured gaps, our mean signed errors for s–p semiconductors and for insulators over 4.5 eV were: TASK +0.1 and −0.5 eV, mTASK +0.4 and +0.5, LAK −0.2 and −2.4, HLE17 −0.3 and −1.7, and r²SCAN −0.6 and −2.5. All were low for oxides with empty d shells, and TASK averaged −0.7 in oxides and fluorides. VASP gives the levels, and our own scripts find the band edges. Any check in GPAW calls Libxc through a wrapper of our own for LAK and HLE17, and makes some of its PAW files afresh.", "caveats": ["HLE17's authors scaled its exchange and correlation empirically, partly to match semiconductors' measured band gaps, and this crystal may have been among those used.", "Our PAW files hold the 4f electrons of Nd in the core, as those of a trivalent ion, so its 4f moments and levels are left out unless a method treats that shell by name."]}, "structure": {"origin_choice": 2, "cell": {"a": 15.652, "c": 20.69}, "sites": [["Nd", "16f", 0.1336, 0.3836, 0.125], ["Nd", "32g", 0.0048, 0.1209, 0.8097], ["Nd", "32g", 0.1298, 0.0271, 0.0474], ["O", "8a", 0, 0.25, 0.375], ["Se", "16e", 0.3541, 0, 0.25], ["Se", "32g", 0.0225, 0.1185, 0.5024], ["Se", "32g", 0.0386, 0.0705, 0.1717], ["Se", "32g", 0.1566, 0.0713, 0.9071]], "relaxed_in": "r²SCAN+rVV10", "starting_structure": "a measured one from the Crystallography Open Database"}, "values": {"band_gap_in_HLE17_in_eV": 1.85, "excess_of_the_least_direct_gap_over_the_band_gap_in_HLE17_in_eV": 0.02}, "notes_on_the_results": {"notes": ["Band gap in HLE17, by VASP, on the structure that r²SCAN+rVV10 gave: 1.85 eV, indirect, from Γ to a point near k = (0, 0, 0.33). At their nearest, the two edges' k-points lie 0.10 Å⁻¹ apart. The least direct gap is 1.87 eV, at Γ. Here k is in the reciprocal axes of the conventional cell.", "Band gap in r²SCAN+rVV10 itself, by our DFT code in the ground state: 1.72 eV, indirect, from Γ to a point near k = (0, 0, 0.33)."]}, "run_times": {"this_calculation": ["VASP, HLE17 ground state and band-edge search (100 atoms, 4 k-points): 3.2 h on 60 vCPUs (AMD EPYC)."]}}